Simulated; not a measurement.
{"formula": "DyVO3", "space_group": "P2_1/c", "property": "electric field gradients and quadrupole couplings", "method": {"name": "r²SCAN+U (U = 1 eV on V)", "program": "our DFT code", "known_error": "In our tests on 74 crystals, none a known magnet or with a U, 83 quadrupole couplings lay typically 10% from the measured ones, but small ones can be far off, and in four salts with nearly degenerate d orbitals Fe's Mössbauer splittings were mostly 1.6 to 3 times too large."}, "notes": ["The gradients are for atoms at rest. Vzz is the tensor's principal value of largest size. A coupling is the size of eQVzz/h, for the isotope's tabulated quadrupole moment Q (Stone, IAEA, INDC(NDS)-0833, 2021). A site's number counts its element's sites in the structure's order.", "The gradients are those of the magnetic state, whose order, uneven filling of the orbitals or slight distortion can give a site a gradient or an asymmetry that the structure's symmetry forbids. Where it makes a site's atoms differ, the largest is given. An NQR line leaves out the hyperfine field of that order, which would split it.", "Any hyperfine field from the 4f moments of Dy is left out.", "The remaining notes are on the crystal's structure and ground state.", "Dy is calculated as trivalent, with its 4f electrons held in the core, so their moment and levels are left out. Its PAW file is pslibrary's, regenerated with an added f projector that was set by agreement with VASP.", "In our tests on oxides, the gap in r²SCAN with a U missed measured ones by 0.5 eV on average, and was about as often too wide as too narrow.", "r²SCAN+U can choose the wrong magnetic order, or give one to a crystal that really has none.", "With a U, an order of the d orbitals can distort a crystal far more than it really does."], "caution": "The crystal's structure or ground state is in some doubt; see the notes after the results.", "structure": {"cell": {"a": 7.516, "b": 5.271, "c": 5.65, "beta": 90.08}, "sites": [["Dy", "4e", 0.2501, 0.0221, 0.4283], ["V", "2a", 0, 0, 0], ["V", "2b", 0.5, 0, 0], ["O", "4e", 0.0564, 0.1952, 0.6898], ["O", "4e", 0.2502, 0.6124, 0.5389], ["O", "4e", 0.4416, 0.1849, 0.7014]], "relaxed_in": "r²SCAN+U (U = 1 eV on V)", "starting_structure": "a calculated one from the Materials Project"}, "values": {"sites": {"Dy": {"Vzz_1e21_V_per_m2": null}, "V1": {"Vzz_1e21_V_per_m2": -6.69, "asymmetry": 0.26, "Vzz_axis": "towards a neighbouring O", "isotope": "51V", "quadrupole_coupling_size_MHz": 8.41, "highest_NQR_line_MHz": 1.79}, "V2": {"Vzz_1e21_V_per_m2": -7.63, "asymmetry": 0.2, "Vzz_axis": "at 72° to its shortest bond (to O)", "isotope": "51V", "quadrupole_coupling_size_MHz": 9.59, "highest_NQR_line_MHz": 2.05}, "O1": {"Vzz_1e21_V_per_m2": -3.33, "asymmetry": null, "isotope": "17O", "quadrupole_coupling_size_MHz": 2.06, "highest_NQR_line_MHz": null}, "O2": {"Vzz_1e21_V_per_m2": 2.36, "asymmetry": null, "isotope": "17O", "quadrupole_coupling_size_MHz": 1.46, "highest_NQR_line_MHz": null}, "O3": {"Vzz_1e21_V_per_m2": 3.08, "asymmetry": null, "isotope": "17O", "quadrupole_coupling_size_MHz": 1.91, "highest_NQR_line_MHz": null}}}, "ground_state": {"method": "r²SCAN+U", "program": "our DFT code", "energy_above_hull_meV_per_atom": 0, "magnetic_order_without_4f_moments": "antiferromagnetic"}, "notes_on_the_results": {"notes": ["In 10²¹ V/m², Vzz comes out as −14.7 (asymmetry 0.26) at Dy. That isn't given as a value, since the 4f electrons are frozen as a round shell, which leaves out their own gradient.", "By Löwdin's projections, V1's d orbitals hold 3.31 electrons, and dxy + dx²−y² − (dxz + dyz)/2 − dz² is −0.67, with z along the axis of Vzz; V2's d orbitals hold 3.31 electrons, and dxy + dx²−y² − (dxz + dyz)/2 − dz² is −0.66, with z along the axis of Vzz. These counts move charge from anions to cations, so they compare only between sites with like neighbours, and to about 0.03 electron. A positive imbalance makes Vzz more positive, but uneven p orbitals, which aren't counted, often outweigh it.", "The remaining notes are on the crystal's structure and ground state.", "The crystal's structure is within 0.1 Å of space group Pnma.", "The crystal's relaxation began in space group Pnma with 20 atoms in the primitive cell, and didn't keep that symmetry.", "The electrons with a U may settle in several states, and this is the lowest that a search found in this cell."]}, "run_times": {"this_property": ["Our DFT code, r²SCAN+U single point with electric field gradients (20 atoms, 160 k-points, spin-polarised): 2.2 min on 16 vCPUs (Intel Xeon).", "Our DFT code, r²SCAN+U single point (20 atoms, 160 k-points, spin-polarised): 80 s on 16 vCPUs (Intel Xeon).", "Together these used 57 vCPU-minutes."]}}